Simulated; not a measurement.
{"formula": "CsEuCl3", "space_group": "Pm-3m", "property": "effective masses", "method": {"name": "r²SCAN+rVV10 without spin–orbit coupling or phonons, as the bare bands' conductivity masses, averaged over each edge's carriers at 300 K", "program": "The DFT code and BoltzTraP2 26.3.1", "known_error": "We have no test on magnets or on bands as narrow as its holes', whose masses depend strongly on the functional, and whose real carriers often hop as small polarons."}, "notes": ["The distance to the next band is the least at one k-point, among the states within 0.1 eV of the edge.", "A density-of-states mass is that of one band with both spins which would hold as many carriers.", "Spin–orbit coupling on its heavy atoms can change the masses markedly.", "Spin–orbit coupling splits a degenerate valence top, and in our tests on nine cubic crystals made the holes' density-of-states mass 1.8 times lighter.", "The moments are held in their order, which a real crystal may have lost at 300 K. Another order, even of nearly the same energy, can halve or double a heavy mass.", "r²SCAN+rVV10 puts europium's filled 4f states too high, so the holes here may be theirs where a real crystal's aren't.", "The remaining notes are on the crystal's structure and ground state.", "A real form can lie above another if it is made at high pressure or temperature. DFT can also misrank two forms, as r²SCAN puts rutile above anatase, and hcp Co above bcc.", "r²SCAN can make the volume of a compound of divalent Eu 5% too small.", "r²SCAN puts europium's filled 4f states too high, so the real gap may be much wider than r²SCAN's.", "r²SCAN+rVV10 can choose the wrong magnetic order, or give one to a crystal that really has none."], "caution": "Some of these results are doubtful; see the notes after them.", "structure": {"cell": {"a": 5.58}, "sites": [["Cs", "1a", 0, 0, 0], ["Eu", "1b", 0.5, 0.5, 0.5], ["Cl", "3c", 0, 0.5, 0.5]], "relaxed_in": "r²SCAN+rVV10", "starting_structure": "a calculated one from the Materials Project"}, "values": {"electron_mass_mₑ": 0.41, "electron_density_of_states_mass_mₑ": 0.26, "effective_density_of_conduction_states_at_300_K_per_cm3": 3.3e+18, "conduction_bottom_at": "Γ", "distance_to_the_next_conduction_band_of_its_spin_eV": 0.12, "distance_to_the_conduction_bottom_of_the_other_spin_eV": 0.1, "hole_mass_mₑ": 11, "hole_density_of_states_mass_mₑ": 12, "effective_density_of_valence_states_at_300_K_per_cm3": 1.1e+21, "valence_top_at": "Γ", "distance_to_the_next_valence_band_of_its_spin_eV": 0.0, "distance_to_the_valence_top_of_the_other_spin_eV": "over 3"}, "ground_state": {"method": "r²SCAN+rVV10", "program": "dft", "energy_above_hull_meV_per_atom": 17, "magnetic_order": "ferromagnetic"}, "notes_on_the_results": {"notes": ["Holes, whose edge lies at Γ: 11.5 mₑ in all directions. Their density-of-states mass, that of one band with both spins which would hold as many carriers as all their valleys do, is 12.3 mₑ. Three bands of one spin meet at the edge. The other spin's edge lies about 4.73 eV lower.", "The gap of these bands, 1.01 eV, is well under HSE06's, 2.93, so their edges may be other states than the real ones, or have other shapes.", "The remaining notes are on the crystal's structure and ground state.", "Another structure of this formula, one from the Materials Project in space group Pnma, lies 13 meV per atom below the crystal."]}, "run_times": {"this_property": ["r²SCAN+rVV10 single point with band energies, 3 runs (5 atoms, 256 k-points, spin-polarised): from 13 s (bands at 28 k-points) to 15 s (bands at 57 k-points) on 4 vCPUs (AMD EPYC), summing to 41 s.", "r²SCAN+rVV10 single point with band energies, 2 runs (5 atoms, 256 k-points, bands at 320 k-points, spin-polarised): 9 to 16 s each on 16 vCPUs (AMD EPYC).", "BoltzTraP2, band interpolation and Boltzmann transport (5 atoms, 12 bands, 96 irreducible k-points): 8 s on 4 vCPUs (AMD EPYC).", "Together these used 9.9 vCPU-minutes."]}}